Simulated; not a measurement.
{"formula": "YTaRh2Sb2", "space_group": "Pmn2_1", "property": "relaxed structure and formation energy", "method": {"name": "r²SCAN", "program": "dft", "known_error": "On compounds other than oxides and halides in our tests, it missed measured formation enthalpies by 0.06 eV per atom and volumes by 1.6% on average. Its competing phases and elements may have used any of our builds. Put on one zero, their energies agreed within 0.13 meV per atom in nine of ten, but about one magnetic run in fifty ended in another state."}, "notes": ["A learned potential took the relaxation's first steps, and DFT finished it. No distortion of lower symmetry was looked for, except any that an order of spins or orbitals brings, so the crystal may be unstable against one.", "The values with spin–orbit coupling rest on a further run, with no atom moved. All the others leave it out.", "The hull is built from a list of measured and predicted phases of these elements, in the same method. Most of those were relaxed by a learned potential and then loosely by DFT, which in a few left the potential's cell as it was.", "In our tests the cohesive energies of 22 transition metals missed by 0.4 eV per atom on average, and a compound carries its elements' errors in proportion.", "A label such as Rh1 counts that element's sites, in the structure's order.", "Our list of phases has no other structure of this formula, so none was compared.", "With spin–orbit coupling a gap in r²SCAN is usually too narrow, so it needn't be nearer the real one than the gap without."], "caution": "Some of these results are doubtful; see the notes after them.", "values": {"formation_energy_eV_per_atom": -0.905, "energy_above_hull_meV_per_atom": 0, "cohesive_energy_eV_per_atom": 5.58, "band_gap_eV": 0.97, "gap_is_direct": false, "least_direct_gap_eV": 1.12, "density_g_per_cm3": 9.4, "volume_Å3_per_atom": 21.17, "magnetic_order": "none", "formation_energy_with_spin_orbit_eV_per_atom": -0.901, "band_gap_with_spin_orbit_eV": 0.85, "least_direct_gap_with_spin_orbit_eV": 1.11, "dimensions_of_bonding": 3, "is_polar": true, "nearest_neighbours_Å": {"Ta–Rh": 2.48, "Rh–Sb": 2.62, "Y–Rh": 2.81}, "neighbours": {"Y": "4 Rh (2 at 2.81, 1 at 2.88 and 1 at 2.97 Å) and 6 Sb (1 at 3.14 and 5 at 3.19 Å)", "Ta": "4 Rh (1 at 2.48, 1 at 2.63 and 2 at 2.70 Å) and 6 Sb at 3.11 to 3.23 Å", "Rh1": "4 Sb (1 at 2.62, 1 at 2.73 and 2 at 2.75 Å), 3 Ta (1 at 2.63 and 2 at 2.70 Å) and 1 Y at 2.97 Å", "Rh2": "1 Ta at 2.48 Å, 4 Sb (2 at 2.70, 1 at 2.72 and 1 at 3.04 Å) and 3 Y (2 at 2.81 and 1 at 2.88 Å)", "Sb1": "4 Rh (2 at 2.70, 1 at 2.73 and 1 at 3.04 Å), 4 Y (1 at 3.14 and 3 at 3.19 Å) and 2 Ta at 3.16 Å", "Sb2": "4 Rh (1 at 2.62, 1 at 2.72 and 2 at 2.75 Å), 4 Ta (1 at 3.11, 2 at 3.13 and 1 at 3.23 Å) and 2 Y at 3.19 Å"}, "lowest_mixture_of_other_formulas": [{"formula": "Ta4Rh5Sb5", "space_group": "I-4", "share_of_atoms": 0.368, "formation_energy_eV_per_atom": -0.575, "structure_is_from": "OQMD"}, {"formula": "YSb", "space_group": "Fm-3m", "share_of_atoms": 0.333, "formation_energy_eV_per_atom": -1.399, "structure_is_from": "the Materials Project"}, {"formula": "TaRh3", "space_group": "Pm-3m", "share_of_atoms": 0.246, "formation_energy_eV_per_atom": -0.649, "structure_is_from": "the Materials Project"}, {"formula": "RhSb2", "space_group": "P2_1/c", "share_of_atoms": 0.053, "formation_energy_eV_per_atom": -0.505, "structure_is_from": "the Materials Project"}], "energy_above_that_mixture_meV_per_atom": -41}, "structure": {"cell": {"a": 4.467, "b": 8.98, "c": 6.334}, "sites": [["Y", "2a", 0, 0.123, 0], ["Ta", "2a", 0, 0.6198, 0.0126], ["Rh", "2a", 0, 0.3917, 0.2735], ["Rh", "2a", 0, 0.8479, 0.2332], ["Sb", "2a", 0, 0.1309, 0.4958], ["Sb", "2a", 0, 0.6245, 0.5222]], "relaxed_in": "r²SCAN", "before_relaxation": {"source": "a calculated one from the Open Quantum Materials Database", "space_group": "Pmn2_1", "cell": {"a": 4.48, "b": 8.995, "c": 6.354}, "sites": [["Y", "2a", 0, 0.1236, 0], ["Ta", "2a", 0, 0.6207, 0.0111], ["Rh", "2a", 0, 0.3912, 0.2726], ["Rh", "2a", 0, 0.8504, 0.2341], ["Sb", "2a", 0, 0.1296, 0.4953], ["Sb", "2a", 0, 0.6247, 0.521]]}}, "notes_on_the_results": {"notes": ["The formation energy is relative to hcp Y (ferromagnetic in r²SCAN, unlike the real metal; the moments lower that metal by about 40 meV per Y atom), bcc Ta, fcc Rh and rhombohedral Sb.", "The relaxed crystal is itself among the listed phases, one from OQMD.", "No moments survive from a start with parallel spins.", "The band gap is indirect, from Γ to a point near k = (0.46, 0, 0). The least direct gap lies at Γ. Here k is in the reciprocal axes of the conventional cell.", "Without spin–orbit coupling, a narrow gap in r²SCAN of a compound of Sb, Te, Hg or Tl can be too wide as well as too narrow."]}, "run_times": {"relaxation_and_ground_state": ["The learned potential PET-MAD, first guess at the structure, which DFT may not use (12 atoms): 14 s on 4 vCPUs (AMD EPYC).", "r²SCAN single point, 3 runs (12 atoms): from 13 s (48 k-points) to 23 s (144 k-points) on 4 vCPUs (AMD EPYC), summing to 58 s.", "r²SCAN relaxation (12 atoms, 36 k-points, 5 steps): 22 s on 4 vCPUs (AMD EPYC).", "r²SCAN single point with band energies (12 atoms, 96 k-points, bands at 108 k-points): 18 s on 16 vCPUs (AMD EPYC).", "r²SCAN single point with band energies, 2 runs (12 atoms, 96 k-points): 20 s (bands at 7 k-points) and 35 s (bands at 15 k-points) on 4 vCPUs (AMD EPYC).", "r²SCAN+SOC single point with band energies, 2 runs (12 atoms, 48 k-points): 20 s (bands at 12 k-points) and 23 s (with a search for the band edges over many further k-points) on 16 vCPUs (AMD EPYC).", "Together these used 26 vCPU-minutes."]}}